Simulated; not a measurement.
{"material": "Pnnm NiSb₂(010) on I4/mmm TiGa₃(112)", "family": "joints between two conductors", "design": {"substrate": "TiGa3", "film": "NiSb2", "fit": 1}, "method": "One abrupt interface between two stoichiometric slabs in vacuum, at 0 K, with the film strained to the substrate. Each crystal was relaxed beforehand in r²SCAN+rVV10 in VASP. The learned potential PET-MAD ranked its faces and endings, and with D3 chose the arrangement, and but for a ferromagnet set the film's thinning and inner displacements and each slab's far face, which DFT holds as they are. r²SCAN+rVV10 in our DFT code (PAW, 480 eV, dipole correction) relaxed up to 6 Å on each side of the interface, and the same atoms of each slab alone, for up to three pairs of endings. The values are those of the pair with the highest work of separation less what its two cuts cost in the potential.", "check_against_measurements": {"summary": "The works were compared with published values for 30 pairs. The 6 pairs of solid elements, whose values rest on estimated surface energies, were 0.27 J/m² off (root mean square), but the 24 of a metal on a carbide, nitride or boride, mostly measured as liquid drops and then raised by 28% (the median by which the solid metals' calculated surface energies exceed their liquids' measured surface tensions), were 1.3 J/m² too high on average, and their differences hardly beat predicting none (1.15 against 1.26 J/m²). The work functions of 41 faces, nearly all of elements, were 0.31 eV off, and 0.11 eV too low on average. Works between other compounds, and the distance, are unchecked. About a fifth of the library was added after this comparison: most of its magnets, ordered alloys and semimetals, every crystal of over 24 atoms, and those with Pr, Nd or a noble gas.", "properties": {"work of separation": {"bar": "missed, with an error in a change of 1.18 J/m², against a bar of 0.45 and 1.44 for predicting no change", "least_change_taken_as_resolved": "1.45 J/m²"}, "contact potential": {"bar": "missed, with an error in a change of 0.41 eV, against a bar of 0.30 and 0.82 for predicting no change", "least_change_taken_as_resolved": "0.45 eV"}}}, "warnings": ["Nothing tests whether the two crystals would react, or whether this interface could be grown. Other faces, endings or oxygen contents can give very different values."], "substrate": {"formula": "TiGa3", "space_group": "I4/mmm", "lattice_lengths_A": [3.751, 3.751, 8.709], "face": "(112)", "cells_in_the_ending": 1, "outer_planes_before_relaxing": "TiGa₃, TiGa₃ at 2.3 Å", "bare_work_function_eV": 4.12}, "film": {"formula": "NiSb2", "space_group": "Pnnm", "lattice_lengths_A": [5.172, 6.294, 3.848], "face": "(010)", "cells_in_the_ending": 1, "outer_planes_before_relaxing": "Sb, Ni at 0.9 Å, Sb at 1.8 Å", "bare_work_function_eV": 4.67}, "fit": "4 cells of NiSb₂(010) on 3 of TiGa₃(112), with [100] along [1-10], in 81.1 Å² and 120 atoms; the film is strained by +2.6% and −0.6% in the plane and −0.7% along its normal", "values": {"work_of_separation_J_per_m2": 1.57, "shortest_distance_across_A": 2.61, "contact_potential_eV": 0.55}, "standard_errors": {}, "definitions": {"work_of_separation_J_per_m2": "The energy to part the interface into two relaxed slabs, with the film still strained.", "shortest_distance_across_A": "The shortest distance between an atom of the substrate and one of the film.", "contact_potential_eV": "The film's work function less the substrate's, on the bare faces that join."}, "search": ["the learned potential PET-MAD, with D3's dispersion, relaxed 32 placings, and has a work of separation of 1.63 J/m² for this one", "TiGa₃ ends, before relaxing and in one cell of its face, in TiGa₃, TiGa₃ at 2.3 Å", "NiSb₂ ends, before relaxing and in one cell of its face, in Sb, Ni at 0.9 Å, Sb at 1.8 Å"], "other_endings": [], "bonding": "shortest distance across 2.61 Å (Sb–Ti, the film's atom first); contacts within 1.17 times their covalent radii and 0.7 Å of both atoms' shortest: Sb–Ti 6.2 per nm² at 2.61–3.28 Å, Sb–Ga 7.4 per nm² at 2.62–3.03 Å, Ni–Ga 3.7 per nm² at 2.75–2.81 Å, Ni–Ti 2.5 per nm² at 3.13 Å", "structure": {"cell_A": [[0.0, 5.304, 0.0], [-15.296, 0.0, 0.0], [0.0, 0.0, 38.4]], "symbols": "Ti Ga Ga Ga Ti Ga Ga Ga Ti Ga Ga Ga Ti Ga Ga Ga Ti Ga Ga Ga Ti Ga Ga Ga Ti Ga Ga Ga Ti Ga Ga Ga Ti Ga Ga Ga Ti Ga Ga Ga Ti Ga Ga Ga Ti Ga Ga Ga Ti Ga Ga Ga Ti Ga Ga Ga Ti Ga Ga Ga Ti Ga Ga Ga Ti Ga Ga Ga Ti Ga Ga Ga Sb Ni Sb Sb Ni Sb Sb Ni Sb Sb Ni Sb Sb Ni Sb Sb Ni Sb Sb Ni Sb Sb Ni Sb Sb Ni Sb Sb Ni Sb Sb Ni Sb Sb Ni Sb Sb Ni Sb Sb Ni Sb Sb Ni Sb Sb Ni Sb", "substrate_atoms": 72, "positions_from_the_learned_potential_A": [[-6.87, 2.65, 7.19], [-7.2, 5.3, 6.9], [-9.51, 1.39, 7.03], [-9.51, 3.91, 7.03], [-5.57, 5.3, 9.22], [-5.48, 2.65, 9.35], [-8.08, 3.98, 9.3], [-8.08, 1.32, 9.3], [-9.24, 2.65, 11.56], [-9.24, -0.0, 11.56], [-6.69, 1.33, 11.56], [-6.69, 3.98, 11.56], [-7.84, 0.01, 13.8], [-7.82, 2.67, 13.81], [-5.26, 3.99, 13.84], [-5.28, 1.34, 13.81], [-6.4, 2.69, 16.08], [-6.4, 0.03, 16.02], [-9.03, 1.35, 15.99], [-9.03, 3.99, 16.02], [-10.04, 0.07, 18.31], [-5.13, 2.79, 18.89], [-7.6, 4.03, 18.14], [-7.61, 1.46, 18.08], [-1.78, 2.65, 7.19], [-2.1, 5.3, 6.9], [-4.41, 1.39, 7.03], [-4.41, 3.91, 7.03], [-0.47, 5.3, 9.22], [-0.39, 2.65, 9.35], [-2.98, 3.98, 9.3], [-2.98, 1.32, 9.3], [-4.14, 2.65, 11.56], [-4.14, -0.0, 11.56], [-1.59, 1.33, 11.56], [-1.59, 3.98, 11.56], [-2.75, 0.0, 13.8], [-2.76, 2.65, 13.87], [-0.2, 3.97, 13.82], [-0.21, 1.32, 13.8], [-1.31, 2.6, 16.13], [-1.42, 5.23, 16.05], [-3.92, 1.33, 16.12], [-3.88, 3.94, 16.26], [-5.18, 0.08, 18.35], [-15.07, 2.62, 18.51], [-2.37, 3.92, 18.65], [-2.46, 1.27, 18.22], [-11.97, 2.65, 7.19], [-12.3, 5.3, 6.9], [-14.61, 1.39, 7.03], [-14.61, 3.91, 7.03], [-10.67, 5.3, 9.22], [-10.58, 2.65, 9.35], [-13.18, 3.98, 9.3], [-13.18, 1.32, 9.3], [-14.34, 2.65, 11.56], [-14.34, 5.3, 11.56], [-11.79, 1.33, 11.56], [-11.79, 3.98, 11.56], [-12.93, 5.3, 13.81], [-12.92, 2.65, 13.84], [-10.4, 3.98, 13.81], [-10.41, 1.33, 13.8], [-11.49, 2.67, 16.16], [-11.55, 0.01, 16.12], [-14.11, 1.32, 16.0], [-14.05, 3.97, 16.05], [-15.22, 5.25, 18.16], [-9.94, 2.77, 18.85], [-12.73, 3.99, 18.49], [-12.69, 1.32, 18.2], [-5.68, 2.89, 31.5], [-7.59, 1.67, 30.43], [-5.68, 0.06, 29.93], [-7.59, 2.92, 28.32], [-5.68, 4.39, 27.5], [-7.59, 0.57, 26.64], [-5.69, 3.22, 25.24], [-7.59, 1.72, 24.34], [-5.68, 0.21, 23.49], [-7.59, 2.87, 22.04], [-5.64, 4.28, 21.17], [-7.56, 0.43, 20.47], [-9.5, 2.89, 31.5], [-11.41, 1.67, 30.43], [-9.5, 0.06, 29.93], [-11.41, 2.92, 28.32], [-9.5, 4.39, 27.5], [-11.41, 0.57, 26.64], [-9.48, 3.22, 25.24], [-11.39, 1.74, 24.37], [-9.49, 0.21, 23.49], [-11.43, 2.93, 22.1], [-9.52, 4.3, 21.17], [-11.47, 0.53, 20.57], [-13.32, 2.89, 31.5], [-15.24, 1.67, 30.43], [-13.32, 0.06, 29.93], [-15.24, 2.92, 28.32], [-13.32, 4.39, 27.5], [-15.23, 0.57, 26.64], [-13.31, 3.2, 25.28], [-15.24, 1.75, 24.42], [-13.32, 0.25, 23.62], [-15.24, 2.96, 22.19], [-13.34, 4.4, 21.38], [-15.25, 0.59, 20.7], [-1.85, 2.89, 31.5], [-3.77, 1.67, 30.43], [-1.85, 0.06, 29.93], [-3.76, 2.92, 28.32], [-1.85, 4.39, 27.5], [-3.76, 0.57, 26.64], [-1.87, 3.21, 25.29], [-3.78, 1.73, 24.38], [-1.85, 0.24, 23.62], [-3.74, 2.93, 22.13], [-1.84, 4.38, 21.36], [-3.71, 0.55, 20.58]], "relaxed_positions_A": [[-6.87, 2.65, 7.19], [-7.2, 5.3, 6.9], [-9.51, 1.39, 7.03], [-9.51, 3.91, 7.03], [-5.57, 5.3, 9.22], [-5.48, 2.65, 9.35], [-8.08, 3.98, 9.3], [-8.08, 1.32, 9.3], [-9.24, 2.65, 11.56], [-9.24, 0.0, 11.56], [-6.69, 1.33, 11.56], [-6.69, 3.98, 11.56], [-7.84, 0.01, 13.8], [-7.81, 2.67, 13.81], [-5.26, 3.99, 13.85], [-5.27, 1.34, 13.81], [-6.41, 2.69, 16.1], [-6.41, 0.04, 16.01], [-9.05, 1.35, 16.0], [-9.05, 3.99, 16.01], [-10.05, 0.07, 18.33], [-5.2, 2.78, 18.94], [-7.62, 4.03, 18.12], [-7.64, 1.45, 18.08], [-1.78, 2.65, 7.19], [-2.1, 5.3, 6.9], [-4.41, 1.39, 7.03], [-4.41, 3.91, 7.03], [-0.47, 5.3, 9.22], [-0.39, 2.65, 9.35], [-2.98, 3.98, 9.3], [-2.98, 1.32, 9.3], [-4.14, 2.65, 11.56], [-4.14, 0.0, 11.56], [-1.59, 1.33, 11.56], [-1.59, 3.98, 11.56], [-2.75, 0.01, 13.81], [-2.75, 2.66, 13.86], [-0.2, 3.98, 13.82], [-0.21, 1.32, 13.8], [-1.33, 2.63, 16.15], [-1.44, 5.25, 16.08], [-3.95, 1.36, 16.13], [-3.91, 3.96, 16.25], [-5.2, 0.08, 18.36], [-15.08, 2.59, 18.47], [-2.39, 3.92, 18.68], [-2.49, 1.29, 18.23], [-11.97, 2.65, 7.19], [-12.3, 5.3, 6.9], [-14.61, 1.39, 7.03], [-14.61, 3.91, 7.03], [-10.67, 5.3, 9.22], [-10.58, 2.65, 9.35], [-13.18, 3.98, 9.3], [-13.18, 1.32, 9.3], [-14.34, 2.65, 11.56], [-14.34, 5.3, 11.56], [-11.79, 1.33, 11.56], [-11.79, 3.98, 11.56], [-12.93, 5.3, 13.82], [-12.92, 2.65, 13.83], [-10.41, 3.97, 13.8], [-10.41, 1.32, 13.79], [-11.51, 2.68, 16.17], [-11.53, 0.02, 16.11], [-14.13, 1.32, 16.0], [-14.06, 3.97, 16.05], [-15.24, 5.25, 18.2], [-9.95, 2.77, 18.91], [-12.73, 3.98, 18.45], [-12.7, 1.3, 18.18], [-5.7, 2.86, 31.55], [-7.62, 1.63, 30.47], [-5.7, 0.03, 29.98], [-7.61, 2.88, 28.37], [-5.7, 4.36, 27.55], [-7.61, 0.54, 26.69], [-5.72, 3.2, 25.27], [-7.62, 1.7, 24.39], [-5.7, 0.2, 23.52], [-7.62, 2.81, 22.07], [-5.67, 4.23, 21.23], [-7.57, 0.37, 20.47], [-9.53, 2.86, 31.55], [-11.44, 1.63, 30.47], [-9.53, 0.03, 29.98], [-11.44, 2.88, 28.37], [-9.53, 4.36, 27.55], [-11.44, 0.54, 26.69], [-9.51, 3.21, 25.26], [-11.43, 1.73, 24.42], [-9.53, 0.22, 23.53], [-11.47, 2.9, 22.15], [-9.55, 4.27, 21.22], [-11.45, 0.51, 20.59], [-13.35, 2.86, 31.55], [-15.26, 1.63, 30.47], [-13.35, 0.03, 29.98], [-15.26, 2.88, 28.37], [-13.35, 4.36, 27.55], [-15.26, 0.54, 26.69], [-13.34, 3.21, 25.31], [-15.27, 1.74, 24.49], [-13.36, 0.26, 23.64], [-15.26, 2.94, 22.26], [-13.38, 4.4, 21.38], [-15.31, 0.61, 20.73], [-1.88, 2.86, 31.55], [-3.79, 1.63, 30.47], [-1.88, 0.03, 29.98], [-3.79, 2.88, 28.37], [-1.88, 4.36, 27.55], [-3.79, 0.54, 26.69], [-1.9, 3.2, 25.32], [-3.8, 1.71, 24.43], [-1.87, 0.23, 23.65], [-3.77, 2.87, 22.18], [-1.88, 4.36, 21.4], [-3.77, 0.49, 20.6]], "largest_force_eV_per_A": 0.018}, "run_times": ["structure search with the learned potential PET-MAD and D3 (120 atoms): 162 s on 16 vCPUs (AMD EPYC).", "r²SCAN+rVV10 relaxation of a slab in our DFT code, 3 runs (48 to 120 atoms): 68 to 425 s each on 16 vCPUs (AMD EPYC).", "r²SCAN+rVV10 single point of a slab in our DFT code, 3 runs (48 to 120 atoms): 35 to 179 s each on 16 vCPUs (AMD EPYC)."]}